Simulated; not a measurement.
{"formula": "Tl2Cd2(SO4)3", "space_group": "P2_13", "property": "relaxed structure and ground state", "method": {"name": "vdW-DF2", "program": "VASP 6.6.1", "in_general": "The crystal is relaxed with density functional theory in VASP, a plane-wave PAW code, using vdW-DF2, a nonlocal van der Waals functional, with spin. DFT starts from a learned potential's guess (PET-MAD or PET-OMat) where that lies near the starting structure, and from the starting structure too where the guess goes far. A few collinear magnetic orders are tried wherever a moment survives, and the relaxation keeps the starting symmetry unless such an order lowers it. All this is at 0 K, for perfectly ordered crystals, without zero-point energy, spin–orbit coupling or a Hubbard U. VASP gives the energies, forces and stresses, and our own optimiser moves the atoms and the cell, with the stress corrected for the finite cutoff.", "caveats": ["Spin–orbit coupling, which is left out, may narrow this gap. In our tests on 202 insulators with thallium, pooled over methods from PBE and r²SCAN to hybrids and G₀W₀, it took 0.15 eV off the gap in the median, and up to 1.0."]}, "structure": {"cell": {"a": 10.657}, "sites": [["Tl", "4a", 0.0539, 0.0539, 0.0539], ["Tl", "4a", 0.8152, 0.8152, 0.8152], ["Cd", "4a", 0.3305, 0.3305, 0.3305], ["Cd", "4a", 0.5853, 0.5853, 0.5853], ["S", "12b", 0.0144, 0.2267, 0.3758], ["O", "12b", 0.0008, 0.5944, 0.175], ["O", "12b", 0.0126, 0.0703, 0.7462], ["O", "12b", 0.0233, 0.8186, 0.2238], ["O", "12b", 0.0833, 0.8518, 0.748]], "relaxed_in": "vdW-DF2", "starting_structure": "a measured one from the Crystallography Open Database", "before_relaxation": {"space_group": "P2_13", "cell": {"a": 10.421}, "sites": [["Tl", "4a", 0.0518, 0.0518, 0.0518], ["Tl", "4a", 0.8175, 0.8175, 0.8175], ["Cd", "4a", 0.3322, 0.3322, 0.3322], ["Cd", "4a", 0.5896, 0.5896, 0.5896], ["S", "12b", 0.0141, 0.2222, 0.3758], ["O", "12b", 0.0001, 0.5958, 0.1732], ["O", "12b", 0.0121, 0.061, 0.741], ["O", "12b", 0.038, 0.8161, 0.218], ["O", "12b", 0.0981, 0.8553, 0.747]]}}, "values": {"volume_Å3_per_atom": 15.93, "density_g_per_cm3": 5.06, "formation_energy_eV_per_atom": -1.353, "band_gap_eV": 3.71, "least_direct_gap_eV": 3.72, "magnetic_order": "none"}, "measured": ["Measured at 295 K: a = 10.421 Å (Guelylah et al., Acta Crystallographica C, 1996; COD 2005699). The relaxed volume is 7.0% larger. In the measured cell, the relaxed fractional coordinates put every atom within 0.17 Å of its measured place."], "notes_on_the_results": {"notes": ["Relaxed Tl₂Cd₂(SO₄)₃: space group P2_13, 76 atoms in the primitive cell, 15.93 Å³ per atom, 5.06 g/cm³", "Neighbours: Tl1 has 9 O (3 at 2.98, 3 at 3.11 and 3 at 3.31 Å) [3 more O at 3.77 Å]. Tl2 has 15 O at 2.97 to 3.52 Å. Cd1 and Cd2 have 6 O at 2.32 to 2.37 Å [CdO₆ octahedron, angles 81 to 100°]. S has 4 O (1 at 1.50, 2 at 1.51 and 1 at 1.52 Å). O1 has 1 S at 1.52 Å, 1 Cd at 2.33 Å (S–O–Cd 125°) and 2 Tl at 2.98 and 3.49 Å. O2 has 1 S at 1.51 Å, 1 Cd at 2.36 Å (S–O–Cd 151°) and 3 Tl (1 at 3.26, 1 at 3.31 and 1 at 3.52 Å). O3 has 1 S at 1.50 Å, 1 Cd at 2.37 Å (S–O–Cd 165°) and 2 Tl at 3.11 and 3.45 Å. O4 has 1 S at 1.51 Å, 1 Cd at 2.32 Å (S–O–Cd 137°) and 1 Tl at 2.97 Å. The shortest Tl–S distance is 3.60 Å.", "Formation energy: −1.353 eV per atom, from hcp Tl (space group P6_3/mmc), hcp Cd (space group P6_3/mmc), orthorhombic S₈ (space group Fddd) and O₂ molecules.", "Magnetism: no moments survive from a start with parallel spins.", "Band gap (vdW-DF2): 3.71 eV, indirect, from a point near k = (0.17, 0.17, 0.06) to Γ. At their nearest, the two edges' k-points lie 0.14 Å⁻¹ apart. The least direct gap is 3.72 eV, at a point near k = (0.05, 0.03, 0.05). Spin–orbit coupling, which is left out, may narrow this gap. In our tests on 202 insulators with thallium, pooled over methods from PBE and r²SCAN to hybrids and G₀W₀, it took 0.15 eV off the gap in the median, and up to 1.0. Here k is in the reciprocal axes of the conventional cell."]}, "run_times": {"this_calculation": ["The learned potential PET-MAD, first guess at the structure, which DFT may not use (76 atoms): 19 s on 4 vCPUs (AMD EPYC).", "VASP, vdW-DF2 single point (76 atoms, 4 k-points, spin-polarised, light settings): 7.3 min on 32 vCPUs (AMD EPYC).", "The learned potential PET-OMat, finite-difference Hessian to precondition DFT's relaxation, 2 runs (76 atoms): 15 to 18 s each on 4 vCPUs (AMD EPYC).", "VASP, vdW-DF2 relaxation, 2 runs (76 atoms): 31 min (3×3×3 k-mesh, 3 steps) and 50 min (4 k-points, 10 steps) on 32 vCPUs.", "VASP, vdW-DF2 single point with band energies (76 atoms, 3×3×3 k-mesh, bands at 43 k-points): 44 min on 32 vCPUs (AMD EPYC).", "Together these used 71 vCPU-hours."]}}